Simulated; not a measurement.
{"material": "amorphous SiO₂/largely crystalline HfO₂ with an oxide layer of 50% Rb and 50% Tb", "family": "dipole layers between amorphous silica and largely crystalline hafnia", "design": {"dopant": "Rb", "codopant": "Tb", "share": 50}, "added_cations_1e14_per_cm2": {"Rb": 3.63, "Tb": 3.63}, "method": "Learned potentials made this structure. NEP89 quenched the two films, and PET-MAD relaxed them, and then, with every mass set to 25 u, melted the middle of the stack at 5000 K, held it at 3200 K for 4.5 ps, cooled it to 1400 K in 9 ps and then to 100 K, and relaxed it. r²SCAN in our DFT code at 500 eV (PAW, Γ point, dipole correction) then relaxed it for up to 12 steps, towards 0.12 eV/Å. Atoms tagged 0 stayed where the potentials put them, and those tagged 2 moved as one body. The undoped stacks' and crystalline oxides' values were calculated beforehand in our DFT code, with the same PAW files. A threshold shift is the vacuum step of a blank, which is the same stack with a layer of HfO₂, less this stack's. The learned potential is poor for open 4f shells, so it melted Y in place of Tb, and only the DFT relaxation tells the two apart. There Tb is trivalent, with its 4f electrons held in the core, so their levels are left out of the gap.", "check_against_measurements": "This method missed its check: for six elements, differences between mean shifts were 0.32 V off, where 0.25 was allowed and predicting no change gives 0.44. That supports a large change's direction, and not its size. The other quantities are unchecked. No measured shift was compared for Rb. No measured shift was compared for Tb.", "limits": "There is no silicon channel, gate metal or fixed charge, and the layer was put at the interface by hand. The potentials have no explicit long-range electrostatics. PET-MAD's energies favour large dipoles more than r²SCAN's do, so it probably exaggerates differences between layers. The slab's free faces can set its gap. The melt's height is fixed by an assumed volume for each oxide, which the added thickness mostly repeats.", "note": "This is one small glass. Its step scatters from glass to glass by 0.6 to 1.2 V, depending on the layer, so only the mean of many is a prediction. A state's shares are as our DFT code divides it among the atoms, and another division would give other shares.", "caution": "Some of these results are doubtful; see the notes after them.", "zero_of_the_shifts": "The blank only adds HfO₂ to HfO₂, which should shift nothing, yet its vacuum step lies 0.26 ± 0.05 V from that of the stack with no layer, for an unknown cause. So the zero of these shifts is unsure by about that much, and those from the blank were mostly more negative than the measured ones.", "threshold_shift_of_all_cells_V": {"mean": -1.155, "standard_error": 0.095, "cells": 125, "mean_from_the_stack_with_no_layer": -0.887}, "r2SCAN": {"vacuum_step_hafnia_less_silica_eV": -2.416, "slab_gap_eV": 1.22, "highest_filled_state_shares": {"Si": 0.04, "O": 0.95, "Hf": 0.0, "Tb": 0.0, "Rb": 0.01}, "lowest_empty_state_shares": {"Si": 0.0, "O": 0.47, "Hf": 0.52, "Tb": 0.01, "Rb": 0.0}, "threshold_shift_V": 0.333, "largest_force_left_eV_per_angstrom": 0.226, "dopants": {"Rb": {"effective_coordination_number": 6.9, "oxygen_bond_angstrom": 3.034, "share_of_its_oxygens_on_Si": 0.77, "share_of_its_oxygens_on_Hf": 0.27}, "Tb": {"effective_coordination_number": 4.77, "oxygen_bond_angstrom": 2.259, "share_of_its_oxygens_on_Si": 0.32, "share_of_its_oxygens_on_Hf": 0.74}}, "Si_O_Si_bridges": 43, "oxygens_on_one_Si": 10, "O_O_bonds": 0}, "structure_from_the_learned_potentials": {"cell_angstrom": [10.5, 10.5, 29.0], "elements": "Si Si Si O O Si O Si O O O O O Si O Si O Si O O O Si O O Si O O O O O Si Si Si O Si Si O Si O O O O Si O Si O O O O O Si Si O O O Si Si O O O Si O O Si O O O O O O O O Hf O O O Hf O O O O O O O O O O O Hf Hf O O O O Hf O Hf Hf Hf Hf Hf O O O O Hf O Hf O Hf Hf O O O O Hf O O Hf O Hf Hf Hf O O Hf Hf O Hf Hf O O O O Hf O O O O O O O O O Tb O O Tb O Tb Rb O Rb O Rb O Rb O O Tb", "tags": "1000001001111010101000100000111111001100000110100011111111101111011010001222122122122221111112211121212112121222112111222112211122122121112212211111111111111111", "positions_angstrom": [[4.652, 5.47, 11.519], [4.351, 6.326, 8.708], [2.448, 8.462, 7.859], [2.838, 4.144, 6.019], [7.627, 9.33, 5.161], [5.653, 1.527, 7.609], [3.521, 10.5, 10.836], [7.677, 0.293, 5.856], [6.146, 0.677, 6.289], [1.352, 1.216, 16.443], [7.462, 7.697, 12.393], [4.04, 4.003, 11.633], [6.272, 5.436, 11.442], [7.079, 5.138, 5.962], [8.626, 9.956, 11.743], [1.261, 4.443, 6.269], [3.985, 6.273, 10.29], [0.442, 7.311, 6.21], [4.956, 0.951, 8.93], [1.574, 8.473, 6.476], [0.241, 3.421, 5.468], [9.214, 2.897, 5.784], [0.753, 5.411, 12.784], [8.537, 1.519, 5.125], [8.112, 7.9, 5.792], [5.745, 7.101, 8.55], [7.882, 7.853, 7.412], [10.353, 6.924, 7.661], [1.1, 2.62, 12.337], [0.487, 0.314, 11.092], [0.086, 7.589, 9.15], [9.597, 10.26, 10.443], [7.562, 6.384, 11.408], [0.147, 6.462, 10.317], [7.291, 6.694, 8.402], [4.309, 4.074, 6.698], [8.845, 9.178, 14.308], [8.734, 8.669, 12.745], [3.362, 9.729, 8.207], [4.557, 2.524, 7.01], [8.149, 4.062, 5.4], [8.451, 0.153, 7.274], [8.473, 1.536, 8.142], [9.654, 8.895, 9.587], [4.41, 10.004, 9.494], [7.405, 5.312, 7.553], [1.515, 8.327, 9.161], [3.285, 7.091, 7.774], [7.002, 2.208, 8.212], [9.685, 7.836, 5.357], [3.494, 7.395, 13.74], [0.957, 1.044, 12.494], [7.949, 6.692, 9.867], [4.324, 6.208, 12.957], [10.319, 0.75, 13.641], [10.069, 10.217, 14.885], [3.496, 10.01, 12.372], [8.961, 1.042, 9.632], [4.909, 10.241, 13.246], [4.376, 4.826, 8.132], [4.981, 9.814, 14.858], [8.819, 5.534, 11.994], [3.912, 0.303, 15.589], [10.304, 6.278, 11.884], [0.984, 4.418, 7.889], [5.563, 9.142, 10.057], [2.348, 0.424, 13.042], [9.368, 2.627, 7.382], [9.405, 0.519, 16.126], [7.318, 6.586, 5.227], [1.026, 5.926, 5.631], [5.529, 4.662, 5.772], [10.343, 1.054, 17.94], [3.713, 6.32, 22.052], [6.201, 1.074, 23.811], [3.714, 9.82, 22.054], [8.187, 2.767, 20.059], [6.243, 6.32, 21.855], [0.996, 6.316, 21.876], [1.399, 2.478, 18.656], [6.2, 4.572, 23.809], [3.401, 1.066, 23.872], [7.042, 1.084, 19.294], [8.64, 8.068, 23.875], [0.955, 4.567, 23.832], [6.2, 8.077, 23.805], [8.97, 2.813, 22.06], [9.693, 4.262, 20.24], [8.126, 9.83, 20.03], [2.382, 9.875, 16.623], [4.646, 8.038, 20.267], [4.321, 6.317, 18.466], [4.08, 10.038, 18.007], [6.242, 9.827, 21.851], [2.252, 6.317, 23.455], [9.157, 2.783, 18.216], [3.399, 9.659, 19.783], [0.404, 4.316, 18.632], [10.088, 1.065, 22.355], [3.31, 2.96, 19.816], [7.493, 9.818, 23.439], [0.966, 6.303, 18.719], [0.997, 9.818, 21.874], [6.979, 6.309, 17.406], [2.447, 6.53, 14.574], [2.252, 2.816, 23.455], [2.094, 8.024, 17.196], [10.085, 4.565, 22.357], [6.752, 3.05, 16.555], [7.493, 6.318, 23.442], [2.252, 9.817, 23.456], [8.97, 9.816, 22.058], [1.792, 4.519, 16.912], [4.544, 4.555, 20.278], [6.245, 2.816, 21.852], [2.87, 6.316, 19.865], [3.254, 3.268, 14.857], [7.03, 8.359, 19.074], [7.493, 2.814, 23.441], [3.4, 8.067, 23.871], [4.832, 4.57, 22.336], [6.061, 6.481, 19.33], [7.835, 4.422, 17.404], [0.997, 2.812, 21.873], [3.716, 2.819, 22.056], [0.374, 8.288, 18.727], [2.589, 2.778, 16.579], [4.097, 2.656, 17.934], [4.83, 8.071, 22.333], [4.833, 1.07, 22.335], [3.051, 8.462, 12.609], [0.956, 8.069, 23.832], [8.639, 4.564, 23.873], [0.892, 9.368, 15.242], [10.086, 8.068, 22.357], [9.703, 4.928, 16.9], [9.504, 1.078, 20.231], [9.811, 7.713, 17.052], [0.957, 1.069, 23.832], [8.643, 1.064, 23.874], [2.029, 4.498, 19.979], [8.97, 6.317, 22.063], [3.399, 4.569, 23.87], [3.972, 1.075, 20.298], [5.747, 1.204, 17.418], [6.307, 9.911, 15.806], [1.353, 10.165, 18.514], [2.461, 4.144, 13.101], [2.066, 8.165, 20.02], [0.947, 6.496, 16.191], [4.761, 5.407, 15.938], [4.44, 8.238, 14.826], [2.238, 2.644, 9.394], [7.148, 4.458, 19.298], [6.394, 1.348, 11.288], [10.076, 7.798, 12.483], [9.271, 3.386, 13.951], [9.151, 9.862, 18.312], [9.619, 8.301, 20.278], [7.855, 8.475, 16.955]]}, "structure_after_r2SCAN": {"cell_angstrom": [10.5, 10.5, 29.0], "elements": "Si Si Si O O Si O Si O O O O O Si O Si O Si O O O Si O O Si O O O O O Si Si Si O Si Si O Si O O O O Si O Si O O O O O Si Si O O O Si Si O O O Si O O Si O O O O O O O O Hf O O O Hf O O O O O O O O O O O Hf Hf O O O O Hf O Hf Hf Hf Hf Hf O O O O Hf O Hf O Hf Hf O O O O Hf O O Hf O Hf Hf Hf O O Hf Hf O Hf Hf O O O O Hf O O O O O O O O O Tb O O Tb O Tb Rb O Rb O Rb O Rb O O Tb", "tags": "1000001001111010101000100000111111001100000110100011111111101111011010001222122122122221111112211121212112121222112111222112211122122121112212211111111111111111", "positions_angstrom": [[4.505, 5.436, 11.502], [4.351, 6.326, 8.708], [2.448, 8.462, 7.859], [2.838, 4.144, 6.019], [7.627, 9.33, 5.161], [5.653, 1.527, 7.609], [3.345, 10.811, 10.699], [7.677, 0.293, 5.856], [6.146, 0.677, 6.289], [0.905, 1.272, 16.208], [7.194, 7.623, 12.36], [3.936, 3.949, 11.579], [6.134, 5.342, 11.483], [7.079, 5.138, 5.962], [8.343, 9.881, 11.558], [1.261, 4.443, 6.269], [3.914, 6.25, 10.259], [0.442, 7.311, 6.21], [5.102, 0.811, 8.92], [1.574, 8.473, 6.476], [0.241, 3.421, 5.468], [9.214, 2.897, 5.784], [0.573, 5.533, 12.934], [8.537, 1.519, 5.125], [8.112, 7.9, 5.792], [5.745, 7.101, 8.55], [7.882, 7.853, 7.412], [10.353, 6.924, 7.661], [0.69, 2.564, 11.994], [0.333, 0.074, 11.04], [0.082, 7.564, 9.148], [9.426, 10.157, 10.358], [7.404, 6.311, 11.403], [0.095, 6.506, 10.401], [7.291, 6.694, 8.402], [4.309, 4.074, 6.698], [8.368, 9.301, 14.158], [8.397, 8.677, 12.643], [3.362, 9.729, 8.207], [4.557, 2.524, 7.01], [8.149, 4.062, 5.4], [8.451, 0.153, 7.274], [8.473, 1.536, 8.142], [9.554, 8.816, 9.492], [4.295, 10.027, 9.545], [7.405, 5.312, 7.553], [1.498, 8.327, 9.16], [3.285, 7.091, 7.774], [7.002, 2.208, 8.212], [9.685, 7.836, 5.357], [3.369, 7.575, 13.539], [0.675, 1.003, 12.331], [7.876, 6.633, 9.894], [4.042, 6.225, 12.87], [9.986, 0.787, 13.438], [9.607, 10.322, 14.699], [3.324, 10.21, 12.198], [8.937, 1.032, 9.615], [4.698, 10.523, 13.093], [4.376, 4.826, 8.132], [4.724, 9.958, 14.647], [8.684, 5.514, 12.017], [3.484, 0.242, 15.357], [10.13, 6.331, 11.94], [0.984, 4.418, 7.889], [5.125, 9.0, 10.348], [2.109, 0.538, 12.913], [9.368, 2.627, 7.382], [8.963, 0.74, 15.858], [7.318, 6.586, 5.227], [1.026, 5.926, 5.631], [5.529, 4.662, 5.772], [9.808, 1.156, 17.707], [3.08, 6.413, 21.749], [5.567, 1.166, 23.508], [3.08, 9.912, 21.751], [7.61, 2.859, 19.754], [5.61, 6.413, 21.551], [0.363, 6.409, 21.572], [0.828, 2.602, 18.365], [5.566, 4.664, 23.506], [2.768, 1.159, 23.569], [6.484, 1.181, 19.039], [8.007, 8.161, 23.572], [0.322, 4.659, 23.528], [5.567, 8.169, 23.501], [8.337, 2.906, 21.757], [9.103, 4.372, 19.934], [7.55, 9.89, 19.711], [1.908, 9.95, 16.38], [3.995, 8.093, 19.96], [3.707, 6.387, 18.136], [3.519, 10.128, 17.799], [5.609, 9.92, 21.547], [1.619, 6.41, 23.152], [8.584, 2.868, 17.92], [2.721, 9.771, 19.52], [-0.189, 4.45, 18.313], [9.454, 1.158, 22.052], [2.705, 3.076, 19.527], [6.86, 9.911, 23.136], [0.379, 6.396, 18.415], [0.364, 9.911, 21.571], [6.374, 6.383, 17.154], [2.234, 7.052, 14.507], [1.619, 2.908, 23.151], [1.537, 8.134, 17.037], [9.452, 4.658, 22.054], [6.189, 3.155, 16.256], [6.86, 6.41, 23.138], [1.619, 9.91, 23.152], [8.336, 9.909, 21.755], [1.16, 4.614, 16.54], [3.958, 4.676, 19.975], [5.612, 2.909, 21.549], [2.256, 6.438, 19.552], [2.752, 3.271, 14.596], [6.442, 8.43, 18.813], [6.86, 2.907, 23.138], [2.767, 8.16, 23.568], [4.198, 4.662, 22.032], [5.413, 6.541, 19.039], [7.25, 4.515, 17.131], [0.364, 2.904, 21.57], [3.082, 2.911, 21.753], [-0.207, 8.372, 18.414], [2.033, 2.896, 16.321], [3.525, 2.795, 17.668], [4.197, 8.164, 22.03], [4.2, 1.162, 22.032], [2.95, 8.642, 12.405], [0.323, 8.161, 23.529], [8.006, 4.657, 23.57], [0.37, 9.407, 15.083], [9.453, 8.16, 22.054], [9.088, 5.035, 16.615], [8.952, 1.167, 19.931], [9.264, 7.789, 16.741], [0.324, 1.162, 23.529], [8.009, 1.157, 23.57], [1.434, 4.611, 19.682], [8.337, 6.41, 21.76], [2.766, 4.662, 23.567], [3.347, 1.182, 20.007], [5.209, 1.32, 17.183], [5.966, 10.198, 15.669], [0.807, 10.266, 18.293], [2.11, 3.987, 12.729], [1.423, 8.245, 19.792], [0.481, 6.678, 15.778], [4.232, 5.401, 15.667], [4.514, 8.328, 14.505], [1.805, 2.26, 8.976], [6.544, 4.505, 19.022], [6.185, 1.817, 11.257], [9.785, 7.831, 12.529], [8.975, 3.362, 14.012], [8.581, 9.945, 17.998], [9.021, 8.383, 19.98], [7.269, 8.488, 16.672]]}, "notes_on_the_results": {"known_limit": "Where our DFT code holds a lanthanide's 4f shell in the core, it uses pslibrary's PAW files with an added f projector. That projector was set by agreement with VASP, so a repeat in VASP isn't wholly independent. "}, "run_times": ["melt and quench of 2 cells with the learned potential PET-MAD, 64 runs (160 atoms): 2,003 to 4,885 s each on 4 vCPUs (AMD EPYC, Intel Xeon).", "r²SCAN relaxation in our DFT code, 125 runs (160 atoms): 117 to 984 s each on 16 vCPUs (AMD EPYC, Intel Xeon).", "HSE06 single point in our DFT code, 4 runs (160 atoms): 508 to 634 s each on 16 vCPUs (AMD EPYC)."]}